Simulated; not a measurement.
{"formula": "Ba4Al5", "space_group": "P6_3/mmc", "property": "surface energy and work function", "of": {"face": "(1 0 -1 0)", "termination": "Al, with half a plane of Ba at 0.09 Å and Ba2Al2 at 1.85 Å beneath it as cut"}, "method": {"name": "r²SCAN on a slab", "program": "dft", "known_error": "In our r²SCAN tests on four faces of Fe and Ni, work functions were 0.25 to 1.0 eV too low, and Fe's mean surface energy matched measurement; other magnets' are untested."}, "notes": ["The slab was started in the crystal's magnetic order, and no other was tried at the face.", "The surface stress is rough: in our test on one face of a metal, it went from 0.8 to 1.9 N/m with the mesh and the thickness.", "The cut isn't flat, but goes round some atoms.", "The cut breaks 18.3 Ba–Al (3.52 to 3.71 Å), 9.1 Ba–Ba (3.75 to 4.36 Å) and 3.7 Al–Al (2.90 Å) bonds per nm², for the two new faces together.", "The slab is bare and stoichiometric. A learned potential (PET-OMat) chose its cut and starting positions, from which r²SCAN relaxed it. A reconstruction may have been missed, and no other thickness was tried."], "caution": "The crystal's structure or ground state is in some doubt; see the notes after the results.", "values": {"surface_energy_J_per_m2": 0.53, "work_function_eV": 2.16, "tensile_surface_stress_averaged_over_directions_N_per_m": 1.1, "outer_atoms_move_out_from_slab_middle_A": {"Al": -0.09}}, "structure": {"cell": {"a": 6.097, "c": 17.937}, "sites": [["Ba", "4e", 0, 0, 0.1432], ["Ba", "4f", "1/3", "2/3", 0.0719], ["Al", "4f", "1/3", "2/3", 0.6374], ["Al", "6h", 0.4918, 0.9836, 0.25]], "relaxed_in": "r²SCAN", "starting_structure": "a calculated one from the Materials Project", "slab": {"atoms": 36, "thickness_A": 10.6, "surface_cell": {"a": 6.1, "b": 17.94, "gamma": 90.0}}}, "ground_state": {"method": "r²SCAN", "program": "dft", "energy_above_hull_meV_per_atom": 0, "magnetic_order": "ferromagnetic", "kind_of_order_is_decided_in_this_method": false}, "notes_on_the_results": {"notes": ["The remaining notes are on the crystal's structure and ground state.", "The magnetic order is undecided, since a rougher run with opposed spins, which are slight within the atomic spheres, ended near or below parallel spins and wasn't followed up. DFT often gives a metal weak moments that the real one lacks, so this one's may not be real."]}, "run_times": {"this_property": ["The learned potential PET-OMat, first guess at the structure, which DFT may not use (18 atoms): 9 s on 4 vCPUs (AMD EPYC).", "The learned potential PET-OMat, screening and relaxations of candidate slabs, 4 runs: from 58 s (at most 96 atoms, 1 face) to 4.4 min (at most 96 atoms, 13 faces) on 16 vCPUs (Intel Xeon), summing to 8.3 min.", "r²SCAN relaxation in a fixed cell, 5 runs (spin-polarised, cell with vacuum): from 49 s (18 atoms, 36 k-points, 9 steps) to 7.2 min (54 atoms, 12 k-points, 5 steps) on 16 vCPUs (AMD EPYC), summing to 20 min.", "r²SCAN single point, 8 runs: from 11 s (18 atoms, 324 k-points) to 11 min (54 atoms, 27 k-points, spin-polarised, cell with vacuum) on 16 vCPUs (AMD EPYC), summing to 23 min.", "Together these used 14 vCPU-hours.", "These runs were for 4 cuts of its faces together."]}}